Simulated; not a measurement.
{"formula": "Cs2GdYTe4", "space_group": "P-3m1", "property": "Bader charges", "method": {"name": "r²SCAN+rVV10, with Bader's analysis of the density", "program": "our DFT code", "known_error": "In our tests on over 100 crystals, our DFT code's and VASP's mean charges of an element differed by 0.01 e in the median, and by about 0.3 e at most, in perchlorates, where our DFT code's match a calculation with all the electrons."}, "notes": ["Sites are numbered by element in the order of the structure's list, and are given only where an element's atoms differ by 0.05 e or more.", "A Bader charge is not an oxidation state: in a salt it's usually smaller, and in an alloy it also counts how the atoms share the space.", "Our own script averages the atoms' charges, and gives any maximum of the density on a bond between two like atoms of a non-metal or metalloid to those atoms.", "The values leave out spin–orbit coupling.", "The remaining notes are on the crystal's structure and ground state.", "The gap in r²SCAN+rVV10 is typically 20 to 30% too narrow, by our tests.", "With spin–orbit coupling a gap in r²SCAN+rVV10 is usually too narrow, so it needn't be nearer the real one than the gap without.", "r²SCAN+rVV10 can choose the wrong magnetic order, or give one to a crystal that really has none."], "values": {"mean_charges_e": {"Cs": 0.75, "Gd": 1.78, "Y": 1.89, "Te": -1.29}, "charges_of_unlike_sites_e": {"Te1": -1.32, "Te2": -1.26}, "mean_basin_volumes_Å3": {"Cs": 39.6, "Gd": 19.1, "Y": 16.8, "Te": 49.2}}, "structure": {"cell": {"a": 4.519, "c": 17.697}, "sites": [["Cs", "2d", "1/3", "2/3", 0.2508], ["Gd", "1a", 0, 0, 0], ["Y", "1b", 0, 0, 0.5], ["Te", "2d", "1/3", "2/3", 0.5956], ["Te", "2d", "1/3", "2/3", 0.9029]], "relaxed_in": "r²SCAN+rVV10", "starting_structure": "a calculated one from the Open Quantum Materials Database"}, "ground_state": {"method": "r²SCAN+rVV10", "program": "our DFT code", "energy_above_hull_meV_per_atom": 0, "magnetic_order": "antiferromagnetic"}, "run_times": {"this_property": ["Our DFT code, r²SCAN+rVV10 single point with Bader charges (16 atoms, 96 k-points, spin-polarised): 44 s on 16 vCPUs (Intel Xeon)."]}}